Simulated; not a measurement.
{"formula": "Ga2SbP", "space_group": "P-4m2", "property": "large polarons", "method": {"name": "r²SCAN+rVV10, by Fröhlich's model and Feynman's solution of it, from the band masses, the Born charges and the vibrations at Γ, with the response to a field in r²SCAN", "program": "dft", "known_error": "In our tests on six simple semiconductors and halides, the electrons' coupling lay within 20% of the value that follows from measurements in five (listed by Devreese, arXiv:cond-mat/0004497) and was half of it in CuCl (whose measured phonon we took from memory), and holes, edges of d or f bands and compounds of Pb, Bi or Po weren't tested."}, "notes": ["Spin–orbit coupling is left out. Where an edge is made of the levels of Sb, other than s levels, it can change that carrier's mass severalfold, and the other values change with the mass.", "Masses are in electron masses, at the polar phonons' energy from each band edge, and α is the Fröhlich coupling. The model leaves out short-range forces, which can trap a carrier whatever its α.", "The remaining notes are on the crystal's structure and ground state.", "With spin–orbit coupling a gap in r²SCAN+rVV10 is usually too narrow, so it needn't be nearer the real one than the gap without."], "caution": "Some of these results are doubtful; see the notes after them.", "structure": {"cell": {"a": 4.075, "c": 5.787}, "sites": [["Ga", "2g", 0, 0.5, 0.2761], ["Sb", "1a", 0, 0, 0], ["P", "1c", 0.5, 0.5, 0.5]], "relaxed_in": "r²SCAN+rVV10", "starting_structure": "a calculated one from the Open Quantum Materials Database"}, "values": {"electron_frohlich_coupling": 0.057, "electron_polaron_binding_meV": 2.2, "electron_polaron_mass_m_e": 0.084, "hole_frohlich_coupling": 0.1, "hole_polaron_binding_meV": 3.8, "hole_polaron_mass_m_e": 0.24, "mean_longitudinal_polar_phonon_meV": 38}, "ground_state": {"method": "r²SCAN+rVV10", "program": "dft", "energy_above_hull_meV_per_atom": 77, "magnetic_order": "none"}, "notes_on_the_results": {"notes": ["ε∞ is 12.41 and ε₀ is 14.2, and 1/ε∞ − 1/ε₀, as a mean over directions, is 0.0104. The longitudinal polar modes that screen most lie between 27 and 43 meV.", "Electrons, at Γ: the conductivity mass is 0.083, and α uses ⟨√m⟩² = 0.083. Summed over the polar modes, α is 0.06, and with a mean phonon of 38 meV the length √(ħ/2mω) is 34.7 Å. The polaron is bound by 2.2 meV, and its mass is 0.084. Another valley at R, 0.07 eV further from the gap, is left out.", "Holes, at Γ: the conductivity mass is 0.24, and α uses ⟨√m⟩² = 0.26, over 2 bands. Summed over the polar modes, α is 0.10, and with a mean phonon of 38 meV the length √(ħ/2mω) is 19.8 Å. The polaron is bound by 3.8 meV, and its mass is 0.24. With the band's anisotropy, the coupling is taken to add to the polaron's mass as α = 0.11 would in a round band. By direction and band, the masses run from about 0.050 to 1.5 or more, so one mass stands for them only roughly.", "With so narrow a calculated gap, ε∞ and a light band's mass can be far off, and the polarons' values with them.", "The remaining notes are on the crystal's structure and ground state.", "In r²SCAN+rVV10, a gap as narrow as this crystal's is often half the real one, or less."]}, "run_times": {"this_property": ["r²SCAN+rVV10 finite-difference Γ-point phonons with their ground state (4 atoms, 392 k-points): 23 s on 16 vCPUs (AMD EPYC).", "r²SCAN DFPT permittivity and Born charges with their ground state (4 atoms, 392 k-points, further k-points of its own for the field's response): 72 s on 4 vCPUs (AMD EPYC).", "r²SCAN+rVV10 single point with band energies, 4 runs (4 atoms, 256 k-points): from 7 s (bands at 12 k-points) to 11 s (bands at 49 k-points) on 4 vCPUs (AMD EPYC), summing to 36 s.", "Together these used 13 vCPU-minutes."]}}